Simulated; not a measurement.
{"material": "amorphous SiO₂/largely crystalline HfO₂ with an oxide layer of 75% Mo and 25% Sc", "family": "dipole layers between amorphous silica and largely crystalline hafnia", "design": {"dopant": "Sc", "codopant": "Mo", "share": 75}, "added_cations_1e14_per_cm2": {"Mo": 5.44, "Sc": 1.81}, "method": "Learned potentials made this structure. NEP89 quenched the two films, and PET-MAD relaxed them, and then, with every mass set to 25 u, melted the middle of the stack at 5000 K, held it at 3200 K for 4.5 ps, cooled it to 1400 K in 9 ps and then to 100 K, and relaxed it. r²SCAN at 500 eV (PAW, Γ point, dipole correction) then relaxed it for up to 12 steps, towards 0.12 eV/Å. Atoms tagged 0 stayed where the potentials put them, and those tagged 2 moved as one body. The undoped stacks' and crystalline oxides' values were calculated beforehand in the DFT code, with the same PAW files. A threshold shift is the vacuum step of a blank, which is the same stack with a layer of HfO₂, less this stack's.", "check_against_measurements": "This method missed its check: for six elements, differences between mean shifts were 0.32 V off, where 0.25 was allowed and predicting no change gives 0.44. That supports a large change's direction, and not its size. The other quantities are unchecked. No measured shift was compared for Mo. Measured with Sc alone, in other stacks: −0.05 V for a whole film of its oxide, with fixed charge taken out (Adachi et al., ECS Transactions 11(4), 157, 2007).", "limits": "There is no silicon channel, gate metal or fixed charge, and the layer was put at the interface by hand. The potentials have no explicit long-range electrostatics. PET-MAD's energies favour large dipoles more than r²SCAN's do, so it probably exaggerates differences between layers. The slab's free faces can set its gap. The melt's height is fixed by an assumed volume for each oxide, which the added thickness mostly repeats.", "note": "This is one small glass. Its step scatters from glass to glass by 0.6 to 1.2 V, depending on the layer, so only the mean of many is a prediction. A state's shares are as the DFT code divides it among the atoms, and another division would give other shares.", "zero_of_the_shifts": "The blank only adds HfO₂ to HfO₂, which should shift nothing, yet its vacuum step lies 0.26 ± 0.05 V from that of the stack with no layer, for an unknown cause. So the zero of these shifts is unsure by about that much, and those from the blank were mostly more negative than the measured ones. This layer's mean shift is negative from the blank and positive from the stack with no layer, so the calculation doesn't show which way it moves a threshold.", "threshold_shift_of_all_cells_V": {"mean": -0.142, "standard_error": 0.07, "cells": 127, "mean_from_the_stack_with_no_layer": 0.121}, "r2SCAN": {"vacuum_step_hafnia_less_silica_eV": 0.089, "slab_gap_eV": 2.244, "highest_filled_state_shares": {"O": 0.95, "Si": 0.0, "Hf": 0.05, "Mo": 0.0, "Sc": 0.0}, "lowest_empty_state_shares": {"O": 0.39, "Si": 0.01, "Hf": 0.01, "Mo": 0.57, "Sc": 0.01}, "threshold_shift_V": -1.428, "largest_force_left_eV_per_angstrom": 0.101, "dopants": {"Mo": {"effective_coordination_number": 3.8, "oxygen_bond_angstrom": 1.778, "share_of_its_oxygens_on_Si": 0.22, "share_of_its_oxygens_on_Hf": 0.3}, "Sc": {"effective_coordination_number": 4.98, "oxygen_bond_angstrom": 2.051, "share_of_its_oxygens_on_Si": 0.36, "share_of_its_oxygens_on_Hf": 0.18}}, "Si_O_Si_bridges": 43, "oxygens_on_one_Si": 9, "O_O_bonds": 0}, "structure_from_the_learned_potentials": {"cell_angstrom": [10.5, 10.5, 31.0], "elements": "O Si O O O O Si O O O Si O O O Si O O Si O Si O Si O O O Si O Si Si O Si Si O O O O Si O O O O O Si O O O O O Si Si Si Si O O O O O O O O Si O O Si Si Si O O Si O Si O Hf O O O Hf Hf Hf O O O Hf Hf O O O Hf Hf O O Hf O O O O Hf O O Hf Hf Hf O O O O O O Hf O Hf O O O O O Hf O Hf Hf O Hf O Hf O O O O O O Hf O Hf O O O O O Hf Hf O O O O O Mo O Mo O O O O Mo O O O O Mo O O Mo Mo O Sc O O O O O O O Sc O", "tags": "10101111011001011011101010001011110111000010000100101010010000010110110022222221112212211212111112211222112221112121212121212121221122121211121111111111111111111111111111111", "positions_angstrom": [[7.729, 9.538, 13.356], [9.276, 6.598, 9.112], [1.167, 10.133, 10.377], [2.996, 5.014, 5.395], [7.626, 3.876, 16.41], [8.35, 7.053, 13.183], [0.134, 4.572, 13.153], [10.108, 8.499, 11.782], [1.563, 6.036, 7.126], [8.811, 6.391, 10.638], [10.281, 10.002, 11.213], [9.256, 2.443, 7.68], [2.486, 1.594, 9.119], [8.418, 8.986, 17.992], [8.118, 1.306, 7.568], [9.057, 10.31, 10.203], [3.651, 6.429, 11.854], [5.619, 5.34, 8.666], [3.413, 0.496, 11.586], [2.706, 0.124, 10.27], [8.578, 2.044, 14.104], [3.418, 9.474, 7.649], [3.946, 3.821, 12.208], [8.483, 7.932, 8.594], [5.865, 9.432, 18.481], [4.455, 5.193, 6.098], [5.246, 6.572, 5.736], [1.819, 4.564, 6.462], [6.228, 9.663, 12.651], [4.248, 5.209, 7.756], [2.589, 3.076, 12.762], [1.884, 3.177, 9.902], [2.974, 1.814, 18.369], [9.844, 3.403, 12.334], [0.328, 7.123, 9.058], [5.51, 8.174, 12.639], [8.271, 8.304, 14.228], [1.705, 2.64, 11.386], [0.644, 3.569, 8.967], [4.739, 2.2, 7.812], [10.146, 8.079, 6.684], [4.772, 8.794, 7.073], [9.452, 7.033, 11.987], [6.522, 4.073, 8.147], [7.016, 1.912, 6.534], [3.622, 9.763, 9.252], [6.17, 6.789, 8.194], [6.544, 10.15, 11.097], [5.922, 2.996, 7.056], [5.887, 7.631, 6.82], [7.656, 0.615, 10.432], [8.675, 8.676, 7.168], [10.188, 0.659, 12.384], [8.685, 10.321, 7.217], [2.86, 4.46, 9.98], [0.257, 4.085, 6.359], [2.465, 3.141, 6.984], [0.112, 6.006, 12.444], [2.119, 8.528, 7.502], [7.323, 1.287, 8.983], [10.026, 3.853, 7.813], [3.101, 0.407, 6.916], [5.366, 3.873, 5.796], [4.046, 7.51, 13.047], [0.922, 7.451, 7.565], [9.182, 1.925, 12.55], [7.977, 1.813, 11.493], [9.201, 5.213, 8.213], [3.955, 5.025, 11.119], [5.313, 5.216, 10.238], [3.167, 1.871, 7.664], [7.318, 8.254, 6.33], [9.644, 2.411, 24.075], [8.289, 9.415, 25.536], [3.038, 5.911, 25.546], [8.288, 5.91, 25.537], [9.656, 5.91, 24.069], [6.987, 4.158, 25.175], [9.656, 9.412, 24.067], [10.007, 5.695, 21.995], [2.905, 0.225, 20.819], [7.604, 0.156, 20.204], [1.742, 7.661, 25.176], [6.994, 7.662, 25.167], [5.198, 4.523, 19.699], [8.23, 0.675, 23.586], [5.839, 2.413, 25.604], [9.05, 2.551, 20.19], [6.313, 7.491, 21.719], [2.98, 4.153, 23.595], [1.824, 2.313, 21.541], [1.734, 0.663, 25.183], [10.193, 0.93, 19.909], [7.351, 2.551, 21.374], [3.026, 7.962, 20.588], [7.762, 4.38, 19.596], [9.273, 9.324, 20.075], [0.586, 2.411, 25.605], [5.509, 4.159, 23.791], [3.469, 2.144, 20.352], [1.051, 4.267, 21.484], [4.404, 5.911, 24.073], [0.26, 4.159, 23.792], [5.848, 5.916, 25.595], [9.952, 2.418, 21.997], [8.209, 1.831, 18.377], [2.993, 7.663, 23.591], [5.508, 0.665, 23.791], [4.392, 2.412, 24.082], [7.979, 7.881, 20.708], [0.867, 0.518, 21.496], [7.317, 5.738, 21.737], [5.85, 9.41, 25.597], [7.326, 8.073, 15.536], [5.519, 7.663, 23.779], [0.822, 9.358, 20.158], [6.987, 0.664, 25.174], [5.739, 2.446, 17.904], [4.404, 9.413, 24.075], [1.467, 7.741, 19.285], [3.03, 2.414, 25.564], [3.675, 5.985, 20.178], [8.231, 4.152, 23.587], [6.156, 4.189, 21.434], [0.597, 5.915, 25.6], [1.612, 6.058, 20.484], [3.038, 9.414, 25.547], [4.875, 2.413, 21.923], [0.26, 0.666, 23.792], [2.979, 0.675, 23.596], [4.292, 9.347, 19.974], [5.401, 9.436, 21.861], [1.736, 4.158, 25.182], [8.281, 2.413, 25.555], [6.928, 6.705, 17.91], [0.271, 7.662, 23.782], [0.762, 0.562, 17.118], [8.244, 7.663, 23.582], [6.373, 0.813, 21.671], [8.947, 5.941, 20.393], [9.737, 9.702, 21.995], [0.596, 9.408, 25.598], [4.757, 5.855, 21.972], [1.896, 6.564, 15.655], [6.994, 4.419, 13.793], [8.164, 3.733, 14.768], [9.767, 4.649, 14.568], [2.421, 0.393, 17.37], [4.177, 6.615, 14.463], [10.265, 4.137, 19.945], [5.237, 0.888, 19.909], [4.842, 7.935, 16.651], [6.661, 0.969, 18.258], [9.822, 8.417, 14.797], [5.313, 7.444, 20.028], [0.805, 8.399, 17.316], [2.908, 4.104, 20.49], [3.865, 6.549, 16.325], [2.933, 9.406, 18.372], [9.975, 7.338, 19.389], [0.317, 7.369, 16.01], [6.928, 8.352, 17.359], [1.662, 4.25, 13.427], [3.481, 0.12, 13.628], [3.203, 0.183, 15.823], [4.853, 5.171, 16.716], [2.728, 1.937, 13.807], [6.802, 0.242, 16.693], [3.019, 6.557, 18.113], [2.986, 8.662, 13.321], [9.767, 6.258, 16.713], [6.398, 4.434, 18.088], [5.409, 0.188, 13.531]]}, "structure_after_r2SCAN": {"cell_angstrom": [10.5, 10.5, 31.0], "elements": "O Si O O O O Si O O O Si O O O Si O O Si O Si O Si O O O Si O Si Si O Si Si O O O O Si O O O O O Si O O O O O Si Si Si Si O O O O O O O O Si O O Si Si Si O O Si O Si O Hf O O O Hf Hf Hf O O O Hf Hf O O O Hf Hf O O Hf O O O O Hf O O Hf Hf Hf O O O O O O Hf O Hf O O O O O Hf O Hf Hf O Hf O Hf O O O O O O Hf O Hf O O O O O Hf Hf O O O O O Mo O Mo O O O O Mo O O O O Mo O O Mo Mo O Sc O O O O O O O Sc O", "tags": "10101111011001011011101010001011110111000010000100101010010000010110110022222221112212211212111112211222112221112121212121212121221122121211121111111111111111111111111111111", "positions_angstrom": [[7.782, 9.458, 13.182], [9.276, 6.598, 9.112], [1.195, 10.096, 10.359], [2.996, 5.014, 5.395], [7.553, 3.844, 16.232], [8.396, 6.981, 13.161], [0.153, 4.51, 13.126], [10.142, 8.421, 11.708], [1.563, 6.036, 7.126], [8.781, 6.362, 10.614], [10.302, 9.939, 11.181], [9.256, 2.443, 7.68], [2.486, 1.594, 9.119], [8.399, 9.019, 17.871], [8.118, 1.306, 7.568], [9.092, 10.281, 10.159], [3.606, 6.431, 11.77], [5.619, 5.34, 8.666], [3.442, 0.549, 11.561], [2.719, 0.124, 10.276], [8.628, 1.936, 14.102], [3.418, 9.474, 7.649], [3.964, 3.812, 12.181], [8.483, 7.932, 8.594], [5.826, 9.413, 18.391], [4.455, 5.193, 6.098], [5.246, 6.572, 5.736], [1.819, 4.564, 6.462], [6.26, 9.582, 12.534], [4.248, 5.209, 7.756], [2.623, 3.056, 12.751], [1.885, 3.167, 9.9], [2.918, 1.858, 18.252], [9.872, 3.31, 12.334], [0.328, 7.123, 9.058], [5.528, 8.109, 12.518], [8.304, 8.282, 14.148], [1.721, 2.628, 11.378], [0.644, 3.569, 8.967], [4.739, 2.2, 7.812], [10.146, 8.079, 6.684], [4.772, 8.794, 7.073], [9.471, 6.966, 11.954], [6.522, 4.073, 8.147], [7.016, 1.912, 6.534], [3.622, 9.763, 9.252], [6.17, 6.789, 8.194], [6.549, 10.083, 10.982], [5.922, 2.996, 7.056], [5.887, 7.631, 6.82], [7.68, 0.57, 10.405], [8.675, 8.676, 7.168], [10.225, 0.574, 12.364], [8.685, 10.321, 7.217], [2.873, 4.438, 9.947], [0.257, 4.085, 6.359], [2.465, 3.141, 6.984], [0.126, 5.909, 12.342], [2.119, 8.528, 7.502], [7.323, 1.287, 8.983], [10.026, 3.853, 7.813], [3.101, 0.407, 6.916], [5.366, 3.873, 5.796], [4.054, 7.494, 12.967], [0.922, 7.451, 7.565], [9.212, 1.831, 12.56], [8.006, 1.728, 11.498], [9.201, 5.213, 8.213], [3.952, 5.013, 11.096], [5.321, 5.202, 10.231], [3.167, 1.871, 7.664], [7.318, 8.254, 6.33], [9.47, 2.39, 23.942], [8.115, 9.394, 25.402], [2.864, 5.89, 25.412], [8.115, 5.89, 25.404], [9.483, 5.889, 23.935], [6.814, 4.138, 25.041], [9.483, 9.392, 23.933], [9.968, 5.702, 21.855], [2.864, 0.221, 20.742], [7.552, 0.146, 20.076], [1.568, 7.64, 25.042], [6.82, 7.641, 25.033], [5.307, 4.585, 19.628], [8.056, 0.654, 23.452], [5.665, 2.392, 25.47], [9.044, 2.565, 20.013], [6.323, 7.456, 21.617], [2.807, 4.133, 23.461], [1.687, 2.332, 21.326], [1.56, 0.642, 25.049], [10.156, 0.895, 19.754], [7.218, 2.622, 21.053], [3.023, 7.949, 20.467], [8.009, 4.408, 19.144], [9.235, 9.309, 19.942], [0.413, 2.39, 25.471], [5.336, 4.138, 23.657], [3.406, 2.119, 20.239], [1.09, 4.34, 21.384], [4.231, 5.891, 23.939], [0.087, 4.138, 23.659], [5.675, 5.896, 25.462], [9.751, 2.289, 21.877], [8.226, 1.747, 18.21], [2.819, 7.643, 23.458], [5.334, 0.644, 23.657], [4.218, 2.392, 23.948], [7.968, 7.854, 20.586], [0.773, 0.518, 21.395], [7.266, 5.652, 21.46], [5.676, 9.389, 25.463], [7.329, 8.094, 15.418], [5.346, 7.642, 23.645], [0.784, 9.331, 20.115], [6.813, 0.643, 25.041], [5.755, 2.462, 17.849], [4.23, 9.392, 23.941], [1.452, 7.763, 19.188], [2.856, 2.393, 25.43], [3.706, 5.991, 20.022], [8.057, 4.132, 23.453], [5.981, 4.166, 21.473], [0.423, 5.894, 25.466], [1.633, 6.036, 20.318], [2.864, 9.394, 25.413], [4.801, 2.356, 21.84], [0.087, 0.645, 23.658], [2.806, 0.654, 23.463], [4.29, 9.352, 19.895], [5.423, 9.434, 21.732], [1.562, 4.138, 25.048], [8.107, 2.392, 25.421], [6.899, 6.755, 17.804], [0.097, 7.641, 23.649], [0.907, 0.546, 16.714], [8.07, 7.643, 23.448], [6.372, 0.827, 21.562], [8.943, 5.918, 20.202], [9.617, 9.7, 21.875], [0.423, 9.388, 25.465], [4.698, 5.878, 21.877], [1.898, 6.575, 15.531], [7.075, 4.297, 13.571], [8.191, 3.671, 14.648], [9.787, 4.629, 14.52], [2.512, 0.42, 17.217], [4.18, 6.584, 14.344], [10.357, 4.078, 19.868], [5.192, 0.887, 19.8], [4.841, 7.934, 16.502], [6.646, 0.96, 18.165], [9.854, 8.438, 14.69], [5.309, 7.448, 19.935], [0.798, 8.415, 17.223], [3.023, 4.111, 20.509], [3.863, 6.538, 16.222], [2.907, 9.453, 18.277], [9.971, 7.335, 19.239], [0.328, 7.382, 15.918], [6.897, 8.393, 17.245], [1.684, 4.219, 13.409], [3.563, 0.12, 13.617], [3.498, 0.212, 15.787], [4.849, 5.17, 16.606], [2.773, 1.924, 13.802], [6.723, 0.22, 16.594], [3.023, 6.574, 17.983], [3.037, 8.689, 13.231], [9.775, 6.265, 16.603], [6.442, 4.448, 17.971], [5.479, 0.122, 13.425]]}, "run_times": ["melt and quench of 2 cells with the learned potential PET-MAD, 64 runs (173 atoms): 3,276 to 6,754 s each on 4 vCPUs (AMD EPYC).", "r²SCAN relaxation, 128 runs (173 atoms): 110 to 1,056 s each on 16 vCPUs (AMD EPYC, Intel Xeon).", "HSE06 single point, 4 runs (173 atoms): 512 to 878 s each on 16 vCPUs (AMD EPYC, Intel Xeon)."]}